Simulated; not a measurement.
{"what": "The passage of one HF molecule from the gas through monolayer 1H-MoS₂ with one S vacancy in the upper face.", "series": ["Gases through monolayer 1H-MoS₂ with one S vacancy in the upper face (the gas changes)", "HF through openings in monolayer 1H-MoS₂ (the opening changes)", "HF through sheets with one chalcogen vacancy in the upper face (the sheet changes)"], "method": "Plane-wave PAW DFT in VASP 6.6.1, with Gaussian smearing of 0.01 eV, and a correction of the energy for the cell's dipole. Structures, and every value that names no other method, are from r²SCAN+rVV10 on Γ alone, at its own lattice constant. Structures, paths and vibrations are on quicker settings (450 eV, coarser grids and softer datasets), and the values under energies are single points at 500 eV. At each minimum and top the next lower total moment was tried too. So was the next higher, if the free guest and the empty sheet have that much, if moments were opposed, or if the gap for turning a spin was under 1.2 eV. Where a low-lying state had two or more unpaired electrons on separate atoms, one start with those opposed was tried as well. The values of HSE06+D3(BJ), rev-vdW-DF2, RPBE+D3(0) are single points at those structures, from r²SCAN+rVV10's lowest spin state and any of another total within 0.4 eV, and not their own minima or saddles. D3 is added by the library dftd3, with no three-body term. Each value under energies includes the change that r²SCAN+rVV10 gave on a shifted 2×2 k-mesh. The periodic cell is neutral, with one guest, and the sheet free-standing, with no substrate or field. Spin is collinear, with no spin–orbit coupling. Energies are static, with no zero-point or thermal terms, except where they say so.", "search": "The learned potential PET-MAD-S 1.6 proposed the structures. It relaxed the gas from 36 random places and turns within the sheet, each at a fixed height and within 2.0 Å of the defect's middle, and from ten above it. From 4 of the lowest of those in which the gas and the sheet stayed whole, it pulled the gas out to both sides, which gave no whole way through. For its well, r²SCAN+rVV10 also relaxed the gas from just over that middle, in two turns. Minima were relaxed in r²SCAN+rVV10 with every atom free and the cell fixed. No way was tried on which the gas comes out in pieces or changes atoms with the sheet, and reactions weren't searched for, so a lower route or minimum may exist.", "lab_check": "This kind missed four of its five marks against measurements, in r²SCAN+rVV10, one of them only for want of two rates. The barriers out of bilayer silica's cage for Ar, Kr and Xe are 1% under, 11% over and 22% over those that we infer from release temperatures on Ru (Zhong et al., Adv. Funct. Mater. 29, 1806583), so their rise from Ar to Xe is 57% too steep. Ten wells on graphene are 19% deeper in all than values scaled from graphite's, and neon's twice as deep. Three wells' heights are within 4%. Of twelve measured limits on rates through perfect sheets, ten are met, and for two we have no rate. We found no measured barrier for a known vacancy, boundary or hole, so those are unchecked.", "known_errors": "The search can miss a lower path or minimum. Eight random cases were searched again, harder and from another seed: seven gave the same within 2 meV, and one a top 16% higher. In cells 1.8 times as large, three cases on graphene and h-BN had tops and wells within 7%. The other functionals are at the main one's lattice constant, so part of their spread is strain. In graphene and h-BN, RPBE gains about 0.8 eV for each Å by which the sheet's bonds lengthen in all, which can be most of a low barrier, and rev-vdW-DF2 a third of that. On the chalcogenides that turns the relaxations' noise into up to 0.01 eV, or all of helium's well. ", "definitions": "Energies count from the free, relaxed gas and the empty sheet, unless they say otherwise. The path runs from above the sheet to below it. A height is that of the gas's centre of mass over the sheet's middle plane, as that lies about the opening. A well is a minimum in which the gas is whole, and none of its atoms lies within 1.2 times their covalent radii's sum of one of the sheet's. A minimum that fails that test counts as bonded, but for a noble gas's. The energy that is simply called the well's is that of the lowest before the path's first hump, or where the faces are alike, of any deeper one after its last, whose mirror image would come first. One within the opening is any between the first and last humps, and can lie outside the sheet. The contacts are the shortest, and the tightest for the atoms' covalent radii, and needn't be whole shells. An element's widening is the mean move, away from the gas and within the sheet's plane, of its atom that is nearest to the gas and any up to 0.3 Å further. A tilt is the angle of the line from its F to its H from the upward normal.", "empty_sheet": {"cell": "Mo27S53", "lattice_constant_A": 3.176, "faces_are_alike": false, "widest_straight_channel_radius_to_the_nuclei_A": 1.77, "cell_moment_muB": 0, "gap_between_the_cells_levels_at_Γ_eV": {"r²SCAN+rVV10": 1.26, "HSE06+D3(BJ)": 1.72}, "about": "It was relaxed from the lowest form that an earlier search, in our DFT code, had found from starts near the plain cut. One whose atoms have hopped to other sites could be lower.", "largest_move_as_the_opening_relaxed_A": 0.1}, "free_gas": {"bonds_A": ["F–H 0.928"], "moment_muB": 0}, "outcome": "There is no barrier to give, as the learned potential found no way on which the gas came through whole and left the sheet's atoms in their places. DFT didn't test that.", "energies": {"well_over_the_free_gas_eV": {"r²SCAN+rVV10": -0.234, "HSE06+D3(BJ)": -0.227, "rev-vdW-DF2": -0.202, "RPBE+D3(0)": -0.239}}, "agreement": {"well_over_the_free_gas": "The 4 functionals span 0.037 eV (16% of r²SCAN+rVV10's value), and agree on the sign."}, "well": {"height_A": 3.33, "from_the_axis_A": 0.03, "tilt_degrees": 178, "own_bonds_A": ["F–H 0.944"], "closest_contacts_A": ["H to Mo 3.01", "H to Mo 3.01", "H to Mo 3.01"], "bader_charge_e": -0.09, "largest_move_of_a_sheet_atom_A": 0.01, "cell_moment_muB": 0, "gap_between_the_cells_levels_at_Γ_eV": {"r²SCAN+rVV10": 1.23, "HSE06+D3(BJ)": 1.72}}, "structures": {"about": "Cartesian positions in Å, from r²SCAN+rVV10, of the guest and then of 24 of the sheet's atoms about its way.", "cell": [[14.29, 8.25, 0.0], [-14.29, 8.25, 0.0], [0.0, 0.0, 17.0]], "empty": ["Mo 3.14 -1.81 -0.03", "Mo 1.53 0.89 -0.08", "S 3.08 0.00 1.52", "S 3.17 0.02 -1.60", "Mo -1.53 0.89 -0.08", "S 0.00 0.00 -1.66", "Mo -3.17 3.65 0.00", "S -1.54 2.67 1.52", "S -1.60 2.73 -1.60", "Mo 0.00 3.63 -0.03", "S 1.54 2.67 1.52", "S 1.60 2.73 -1.60", "Mo 3.17 3.65 0.00", "Mo -1.58 -4.57 0.00", "Mo -3.14 -1.81 -0.03", "S -1.54 -2.67 1.52", "S -1.56 -2.75 -1.60", "Mo 1.58 -4.57 0.00", "Mo 0.00 -1.77 -0.08", "S 1.54 -2.67 1.52", "S 1.56 -2.75 -1.60", "Mo -4.74 0.92 0.00", "S -3.08 0.00 1.52", "S -3.17 0.02 -1.60"], "well": ["F -0.03 0.00 3.30", "H 0.00 0.00 2.36", "Mo 3.14 -1.81 -0.03", "Mo 1.54 0.89 -0.08", "S 3.08 0.00 1.53", "S 3.17 0.02 -1.60", "Mo -1.54 0.89 -0.08", "S 0.00 0.00 -1.65", "Mo -3.17 3.65 0.00", "S -1.54 2.67 1.53", "S -1.60 2.73 -1.60", "Mo 0.00 3.63 -0.03", "S 1.54 2.67 1.53", "S 1.60 2.73 -1.60", "Mo 3.17 3.65 0.00", "Mo -1.58 -4.57 0.00", "Mo -3.14 -1.81 -0.03", "S -1.54 -2.67 1.53", "S -1.56 -2.75 -1.60", "Mo 1.58 -4.57 0.00", "Mo 0.00 -1.78 -0.08", "S 1.54 -2.67 1.53", "S 1.57 -2.75 -1.60", "Mo -4.74 0.92 0.00", "S -3.08 0.00 1.53", "S -3.17 0.02 -1.60"]}, "run_times": ["r²SCAN+rVV10 relaxations of the perfect sheet's unit in VASP, at eight lattice constants (3 atoms): 1,317 s on 8 vCPUs (AMD EPYC).", "r²SCAN+rVV10 relaxation in VASP, with any trials of other spin states, 5 runs (80 to 82 atoms): 375 to 4,221 s each on 32 vCPUs (AMD EPYC, Intel Xeon).", "r²SCAN+rVV10 relaxation in VASP, with any trials of other spin states (2 atoms): 159 s on 8 vCPUs (Intel Xeon).", "a search for resting places and paths, by the learned potential PET-MAD-S 1.6 (82 atoms): 635 s on 8 vCPUs (AMD EPYC).", "single points in VASP, with any trials of other spin states, by r²SCAN+rVV10, rev-vdW-DF2, RPBE+D3(0), 2 runs (80 to 82 atoms): 3,745 to 4,031 s each on 16 vCPUs (AMD EPYC, Intel Xeon).", "single points in VASP, with any trials of other spin states, by r²SCAN+rVV10, HSE06+D3(BJ), 2 runs (80 to 82 atoms): 2,152 to 2,617 s each on 32 vCPUs (AMD EPYC).", "the guest's vibrations by finite differences, in r²SCAN+rVV10, in VASP (2 atoms): 469 s on 8 vCPUs (AMD EPYC).", "single points in VASP, with any trials of other spin states, by r²SCAN+rVV10, rev-vdW-DF2, RPBE+D3(0) (2 atoms): 498 s on 8 vCPUs (AMD EPYC).", "single points in VASP, with any trials of other spin states, by r²SCAN+rVV10, HSE06+D3(BJ) (2 atoms): 190 s on 8 vCPUs (AMD EPYC).", "single points in VASP, with any trials of other spin states, by r²SCAN+rVV10 (2 atoms): 62 s on 8 vCPUs (AMD EPYC)."]}